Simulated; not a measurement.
{"formula": "K4AtBr3", "space_group": "Cmmm", "property": "relaxed structure and formation energy", "method": {"name": "r²SCAN+rVV10", "program": "our DFT code", "known_error": "On compounds with a large volume per atom in our tests, it missed measured formation enthalpies by 0.06 eV per atom and volumes by 1.7% on average."}, "notes": ["A learned potential took the relaxation's first steps, and DFT finished it. No distortion of lower symmetry was looked for, except any that an order of spins or orbitals brings, so the crystal may be unstable against one.", "The values with spin–orbit coupling rest on a further run, with no atom moved. All the others leave it out. In our tests on six compounds, our DFT code and VASP differed by 0.01 eV per atom on average in the coupling's effect on the formation energy.", "The hull is built from a list of measured and predicted phases of these elements, in the same method. Most of those were relaxed by a learned potential and then loosely by DFT, which in a few left the potential's cell as it was.", "A label such as K1 counts that element's sites, in the structure's order.", "The formation energy is relative to bcc K, solid At₂ (a calculated form, as the solid has never been made) and solid Br₂.", "Our list of phases has no other structure of this formula, so none was compared.", "Nearly all the compounds of At from which the hull is built are copies of like elements' compounds, so a missing competing phase is likelier than usual.", "Spin–orbit coupling, left out unless a result names it, is strong in At. In our r²SCAN tests it raised four astatides' formation energies by 0.2 eV per At atom, lowered KAtF₄'s by as much, and narrowed the astatides' gaps by up to 0.9 eV.", "Astatine has no stable isotope, so this crystal is radioactive.", "The gap in r²SCAN+rVV10 is typically 20 to 30% too narrow, by our tests.", "With spin–orbit coupling a gap in r²SCAN+rVV10 is usually too narrow, so it needn't be nearer the real one than the gap without."], "structure": {"cell": {"a": 9.496, "b": 13.424, "c": 4.743}, "sites": [["K", "4g", 0.2333, 0, 0], ["K", "4j", 0, 0.242, 0.5], ["At", "2c", 0.5, 0, 0.5], ["Br", "2d", 0, 0, 0.5], ["Br", "4e", 0.25, 0.25, 0]], "relaxed_in": "r²SCAN+rVV10", "before_relaxation": {"source": "a guess, made by putting other elements into another crystal's structure, with its cell estimated from like compounds, by learned potentials and a fit to DFT's volumes", "space_group": "Cmmm", "cell": {"a": 9.671, "b": 13.608, "c": 4.793}, "sites": [["K", "4g", 0.2305, 0, 0], ["K", "4j", 0, 0.2405, 0.5], ["At", "2c", 0.5, 0, 0.5], ["Br", "2d", 0, 0, 0.5], ["Br", "4e", 0.25, 0.25, 0]]}}, "values": {"formation_energy_eV_per_atom": -1.841, "energy_above_hull_meV_per_atom": 16, "band_gap_eV": 3.97, "gap_is_direct": true, "least_direct_gap_eV": 3.97, "density_g_per_cm3": 3.33, "volume_Å3_per_atom": 37.79, "magnetic_order": "none", "formation_energy_with_spin_orbit_eV_per_atom": -1.809, "band_gap_with_spin_orbit_eV": 3.33, "least_direct_gap_with_spin_orbit_eV": 3.33, "dimensions_of_bonding": 3, "is_polar": false, "nearest_neighbours_Å": {"K–Br": 3.25, "K–At": 3.46}, "neighbours": {"K1": "4 Br (2 at 3.25 and 2 at 3.36 Å) and 2 At at 3.47 Å [KBr₄At₂ octahedron, angles 86 to 94°]", "K2": "5 Br (1 at 3.25 and 4 at 3.36 Å) and 1 At at 3.46 Å [KBr₅At octahedron]", "At": "6 K (2 at 3.46 and 4 at 3.47 Å)", "Br1": "6 K at 3.25 Å", "Br2": "6 K at 3.36 Å"}, "lowest_mixture_of_other_formulas": [{"formula": "KBr", "space_group": "Fm-3m", "share_of_atoms": 0.75, "formation_energy_eV_per_atom": -1.979, "structure_is_from": "the Materials Project"}, {"formula": "KAt", "space_group": "Fm-3m", "share_of_atoms": 0.25, "formation_energy_eV_per_atom": -1.491, "structure_is_by_analogy": true}], "energy_above_that_mixture_meV_per_atom": 16}, "notes_on_the_results": {"notes": ["The relaxed crystal is itself among the listed phases, one built by analogy with a form of K₄IBr₃.", "No moments survive from a start with parallel spins.", "The band gap is direct, at Γ."]}, "run_times": {"relaxation_and_ground_state": ["The learned potential PET-MAD, first guess at the structure, which DFT may not use (8 atoms): 16 s on 4 vCPUs (AMD EPYC).", "Our DFT code, r²SCAN+rVV10 single point, 2 runs (8 atoms): 14 s (24 k-points) and 59 s (32 k-points, spin-polarised) on 4 vCPUs (Intel Xeon).", "Our DFT code, r²SCAN+rVV10 relaxation (8 atoms, 32 k-points, 11 steps): 2.5 min on 4 vCPUs (Intel Xeon).", "Our DFT code, r²SCAN+rVV10 relaxation (8 atoms, 120 k-points, 2 steps): 11 s on 16 vCPUs (Intel Xeon).", "Our DFT code, r²SCAN+rVV10 single point with band energies (8 atoms, 32 k-points, bands at 64 k-points): 8 s on 16 vCPUs (Intel Xeon).", "Our DFT code, r²SCAN+rVV10 single point with band energies (8 atoms, 32 k-points, bands at 4 k-points): 18 s on 4 vCPUs (Intel Xeon).", "Our DFT code, r²SCAN+rVV10+SOC single point with band energies, 2 runs (8 atoms, 24 k-points): 31 s (bands at 10 k-points) and 61 s (with a search for the band edges over many further k-points) on 16 vCPUs.", "Together these used 47 vCPU-minutes."]}}